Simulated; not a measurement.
{"formula": "C22H18", "space_group": "P-1", "property": "Bader charges", "method": {"name": "r²SCAN+rVV10, with Bader's analysis of the density", "program": "our DFT code", "known_error": "In our tests on over 100 crystals, our DFT code's and VASP's mean charges of an element differed by 0.01 e in the median, and by about 0.3 e at most, in perchlorates, where our DFT code's match a calculation with all the electrons."}, "notes": ["Sites are numbered by element in the order of the structure's list, and are given only where an element's atoms differ by 0.05 e or more.", "A Bader charge is not an oxidation state: in a salt it's usually smaller, and in an alloy it also counts how the atoms share the space.", "Our own script averages the atoms' charges, and gives any maximum of the density on a bond between two like atoms of a non-metal or metalloid to those atoms.", "The remaining notes are on the crystal's structure and ground state.", "In a crystal of molecules, the gap in r²SCAN+rVV10 was typically 35 to 45% narrower than by G₀W₀ in our tests."], "values": {"mean_charges_e": {"C": -0.04, "H": 0.05}, "charges_of_unlike_sites_e": {"C1": -0.04, "C2": -0.05, "C3": -0.05, "C4": -0.05, "C5": -0.05, "C6": -0.01, "C7": -0.04, "C8": -0.03, "C9": -0.04, "C10": -0.03, "C11": -0.02, "C12": -0.04, "C13": -0.05, "C14": -0.04, "C15": -0.01, "C16": -0.05, "C17": -0.07, "C18": -0.03, "C19": 0.06, "C20": -0.05, "C21": -0.04, "C22": -0.06, "H1": 0.05, "H2": 0.04, "H3": 0.07, "H4": 0.03, "H5": 0.05, "H6": 0.05, "H7": 0.05, "H8": 0.05, "H9": 0.07, "H10": 0.05, "H11": 0.05, "H12": 0.02, "H13": 0.04, "H14": 0.04, "H15": 0.06, "H16": 0.05, "H17": 0.04, "H18": 0.01}, "mean_basin_volumes_Å3": {"C": 10.6, "H": 6.4}}, "structure": {"cell": {"a": 5.899, "b": 9.892, "c": 12.953, "alpha": 109.19, "beta": 90.19, "gamma": 96.38}, "sites": [["C", "2i", 0.0351, 0.211, 0.0131], ["C", "2i", 0.052, 0.0957, 0.8181], ["C", "2i", 0.0868, 0.5795, 0.2267], ["C", "2i", 0.1144, 0.4935, 0.2908], ["C", "2i", 0.1549, 0.1842, 0.9175], ["C", "2i", 0.1749, 0.9682, 0.1886], ["C", "2i", 0.189, 0.852, 0.9922], ["C", "2i", 0.2303, 0.0367, 0.3878], ["C", "2i", 0.2534, 0.5976, 0.155], ["C", "2i", 0.2835, 0.0622, 0.2942], ["C", "2i", 0.2888, 0.3691, 0.456], ["C", "2i", 0.285, 0.7885, 0.548], ["C", "2i", 0.2926, 0.9406, 0.0913], ["C", "2i", 0.3038, 0.1277, 0.499], ["C", "2i", 0.3095, 0.4226, 0.284], ["C", "2i", 0.3257, 0.2929, 0.5326], ["C", "2i", 0.3198, 0.8005, 0.653], ["C", "2i", 0.3418, 0.3297, 0.3499], ["C", "2i", 0.4485, 0.1921, 0.2948], ["C", "2i", 0.4491, 0.5289, 0.1483], ["C", "2i", 0.4622, 0.7849, 0.469], ["C", "2i", 0.4759, 0.4419, 0.2114], ["H", "2i", -0.0179, 0.4772, 0.345], ["H", "2i", 0.0668, 0.3682, 0.7687], ["H", "2i", 0.1161, 0.2791, 0.0906], ["H", "2i", 0.1164, 0.94, 0.3818], ["H", "2i", 0.1503, 0.0718, 0.745], ["H", "2i", 0.1107, 0.7803, 0.5173], ["H", "2i", 0.1725, 0.8016, 0.7034], ["H", "2i", 0.223, 0.4723, 0.4912], ["H", "2i", 0.2292, 0.6637, 0.1046], ["H", "2i", 0.2388, 0.0856, 0.5619], ["H", "2i", 0.2735, 0.3452, 0.6148], ["H", "2i", 0.2843, 0.8316, 0.9182], ["H", "2i", 0.3314, 0.2302, 0.9207], ["H", "2i", 0.3692, 0.6094, 0.7942], ["H", "2i", 0.4011, 0.7756, 0.3878], ["H", "2i", 0.4182, 0.4579, 0.9066], ["H", "2i", 0.4692, 0.9858, 0.0934], ["H", "2i", 0.4706, 0.1849, 0.2099]], "relaxed_in": "r²SCAN+rVV10", "starting_structure": "a measured one from the Crystallography Open Database"}, "ground_state": {"method": "r²SCAN+rVV10", "program": "our DFT code", "energy_above_hull_meV_per_atom": 203, "magnetic_order": "none"}, "notes_on_the_results": {"notes": ["The remaining notes are on the crystal's structure and ground state.", "Its volume ends 5% smaller than in the measured structure from which it began. The calculation leaves out thermal and zero-point expansion."]}, "run_times": {"this_property": ["Our DFT code, r²SCAN+rVV10 single point with Bader charges (80 atoms, 72 k-points): 49 s on 16 vCPUs (Intel Xeon)."]}}